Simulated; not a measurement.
{"formula": "LiMoBr6", "space_group": "C2/m", "property": "Bader charges", "method": {"name": "r²SCAN+U+rVV10 (U = 2.7 eV on Mo), with Bader's analysis of the density", "program": "our DFT code", "known_error": "In our tests on over 100 crystals, our DFT code's and VASP's mean charges of an element differed by 0.01 e in the median, and by about 0.3 e at most, in perchlorates, where our DFT code's match a calculation with all the electrons."}, "notes": ["Sites are numbered by element in the order of the structure's list, and are given only where an element's atoms differ by 0.05 e or more.", "A Bader charge is not an oxidation state: in a salt it's usually smaller, and in an alloy it also counts how the atoms share the space.", "Our own script averages the atoms' charges, and gives any maximum of the density on a bond between two like atoms of a non-metal or metalloid to those atoms.", "The remaining notes are on the crystal's structure and ground state.", "r²SCAN+U+rVV10 can choose the wrong magnetic order, or give one to a crystal that really has none."], "caution": "The crystal's structure or ground state is in some doubt; see the notes after the results.", "values": {"mean_charges_e": {"Li": 0.91, "Mo": 1.8, "Br": -0.45}, "charges_of_unlike_sites_e": {"Br1": -0.39, "Br2": -0.48}, "mean_basin_volumes_Å3": {"Li": 3.8, "Mo": 13.0, "Br": 33.9}}, "structure": {"cell": {"a": 6.573, "b": 11.08, "c": 6.498, "beta": 111.34}, "sites": [["Li", "2a", 0, 0, 0], ["Mo", "2d", 0, 0.5, 0.5], ["Br", "4i", 0.2686, 0, 0.7258], ["Br", "8j", 0.2402, 0.3388, 0.7469]], "relaxed_in": "r²SCAN+U+rVV10 (U = 2.7 eV on Mo)", "starting_structure": "a calculated one from the Alexandria database"}, "ground_state": {"method": "r²SCAN+U+rVV10", "program": "our DFT code", "energy_above_hull_meV_per_atom": 126, "magnetic_order": "ferromagnetic"}, "notes_on_the_results": {"notes": ["The remaining notes are on the crystal's structure and ground state.", "The gap in r²SCAN+U+rVV10 may be too narrow, but a U on Mo or W can also open a gap in a crystal that is really a metal."]}, "run_times": {"this_property": ["Our DFT code, r²SCAN+U+rVV10 single point with Bader charges (8 atoms, 192 k-points, spin-polarised): 12 s on 16 vCPUs (AMD EPYC)."]}}